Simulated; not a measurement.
{"formula": "FeSn2F11", "space_group": "Ibam", "property": "orbital make-up of the electronic states", "method": {"name": "r²SCAN+U (U = 2.5 eV on Fe), with Löwdin's projections of the states", "program": "our DFT code", "known_error": "In our tests on eleven compounds of Cr to Ni, VASP's U, which acts on other orbitals than our DFT code's, gave the d states 1 to 9 points more of the valence edge, in one made the lowest empty state another band's, and moved the d states' centre up by up to 0.4 eV and the anion's p down by up to 0.6 in the five where those were compared, while another choice of orbitals often changes a share by 10 to 60% of itself."}, "notes": ["Our DFT code projects the states on free atoms' orbitals, made orthogonal by Löwdin's method, and our own script averages over energy, so counts and shares are approximate.", "A shell's centre is the mean energy of the middle 80% of its filled states, over all its element's atoms, and its marks are the means around their 10% and 90% points. Its count includes its share of the bonds, so a formally empty shell has one too.", "What a shell has below the lowest energy that is counted, as in the 2s bands of N, O and F, is left out, so its count can be short.", "Energies are from the valence-band top, and states are counted down to −12 eV, or −17 for Sn 5s. A shell may have gaps between its marks, so its centre is a mean and needn't be a level. Weight in a distant band can pull a mark far out, and the centre too.", "The U lowers the filled states of the shell that it acts on and raises the empty ones, so these figures depend on its size.", "The shares of the highest filled and the lowest empty state are means over any states that are degenerate with them. Those within 0.3 eV can differ, since a flatter band nearby can outweigh that state.", "The rest of the states lies in shells that aren't named, such as most elements' outer s, or in no orbital, as between the atoms. Most metals' empty p shells aren't projected on, so their neighbours' counts and shares take in part of that weight.", "These states are calculated without spin–orbit coupling, which would split Sn 5p.", "The remaining notes are on the crystal's structure and ground state.", "In our tests on five chlorides and bromides, the gap in r²SCAN with a U was up to 1.5 eV too narrow. We have tested no fluoride, whose gap may be several eV too narrow.", "r²SCAN+U can choose the wrong magnetic order, or give one to a crystal that really has none."], "values": {"filled_shells": {"Fe 3d": {"electrons_per_atom": 5.5, "centre_eV": -5.78, "lower_mark_eV": -7.1, "upper_mark_eV": -2.1}, "Sn 5s": {"electrons_per_atom": 0.5, "centre_eV": -6.42, "lower_mark_eV": -7.5, "upper_mark_eV": -3.6}, "Sn 5p": {"electrons_per_atom": 0.6, "centre_eV": -3.8, "lower_mark_eV": -6.0, "upper_mark_eV": -1.7}, "F 2p": {"electrons_per_atom": 5.6, "centre_eV": -1.96, "lower_mark_eV": -4.7, "upper_mark_eV": -0.5}}, "shares_within_0.3_eV_of_the_valence_band_top_percent": {"F 2p": 99}, "shares_within_0.3_eV_of_the_conduction_band_bottom_percent": {"Fe 3d": 88, "F 2p": 9, "Sn 5s": 1, "the rest": 1}, "shares_of_the_highest_filled_state_percent": {"F 2p": 99}, "shares_of_the_lowest_empty_state_percent": {"Fe 3d": 89, "F 2p": 8, "Sn 5s": 1, "the rest": 2}}, "structure": {"cell": {"a": 7.634, "b": 9.463, "c": 10.013}, "sites": [["Fe", "4a", 0, 0, 0.25], ["Sn", "8j", 0.1278, 0.3105, 0], ["F", "4d", 0.5, 0, 0], ["F", "8j", 0.136, 0.7133, 0], ["F", "16k", 0.0819, 0.143, 0.1303], ["F", "16k", 0.2366, 0.4026, 0.1539]], "relaxed_in": "r²SCAN+U (U = 2.5 eV on Fe)", "starting_structure": "a calculated one from the Alexandria database"}, "ground_state": {"method": "r²SCAN+U", "program": "our DFT code", "energy_above_hull_meV_per_atom": 99, "magnetic_order": "antiferromagnetic"}, "run_times": {"this_property": ["Our DFT code, r²SCAN+U single point with density of states (28 atoms, 4×4×4 k-mesh, 9×9×9 k-mesh for the density of states, spin-polarised): 3.3 min on 16 vCPUs (AMD EPYC)."]}}